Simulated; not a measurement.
{"formula": "K2UO2(C2O4)(SO4)·3H2O", "space_group": "P-1", "property": "refractive index and optical absorption", "method": {"name": "r²SCAN+U by independent particles, moved to HSE06's gap, without excitons, local fields, phonons or spin–orbit coupling", "program": "dft", "known_error": "In our tests on 54 crystals with direct gaps over 1.2 eV, it missed the refractive index measured below the gap by 3% on average, while Abbe numbers were about a quarter too high, and absorption near the edge was often only half the measured."}, "notes": ["The onsets share the error of HSE06's gap.", "Coordinates of k are in the reciprocal axes of the conventional cell.", "The remaining notes are on the crystal's structure and ground state.", "In our tests on UO₂, CeO₂ and CeF₃, the gap in r²SCAN+U was about 1 to 3 eV too narrow (against the measured gaps in Chen and Kaltsoyannis, J. Phys. Chem. C 126, 11426, 2022; Lukens et al., Chemical Science, 2023; and Itoh et al., Journal of Luminescence, 2009).", "With spin–orbit coupling a gap in r²SCAN+U is usually too narrow, so it needn't be nearer the real one than the gap without."], "caution": "Some of these results are doubtful; see the notes after them.", "structure": {"cell": {"a": 5.767, "b": 9.521, "c": 11.844, "alpha": 89.15, "beta": 85.33, "gamma": 82.14}, "sites": [["K", "2i", 0.2067, 0.3519, 0.0729], ["K", "2i", 0.2455, 0.9845, 0.8577], ["U", "2i", 0.2268, 0.7663, 0.3976], ["H", "2i", -0.0152, 0.2323, 0.3079], ["H", "2i", 0.1653, 0.4462, 0.7755], ["H", "2i", 0.1878, 0.1125, 0.2829], ["H", "2i", 0.3483, 0.643, 0.7977], ["H", "2i", 0.372, 0.4388, 0.8529], ["H", "2i", 0.5528, 0.2633, 0.2973], ["C", "2i", 0.0305, 0.5179, 0.5597], ["C", "2i", 0.5003, 0.9601, 0.5566], ["S", "2i", 0.2667, 0.7696, 0.094], ["O", "2i", 0.0292, 0.562, 0.3614], ["O", "2i", 0.0472, 0.13, 0.5636], ["O", "2i", 0.0567, 0.1671, 0.2492], ["O", "2i", 0.0731, 0.8081, 0.0219], ["O", "2i", 0.1341, 0.6245, 0.5679], ["O", "2i", 0.1661, 0.8136, 0.2146], ["O", "2i", 0.212, 0.4851, 0.8439], ["O", "2i", 0.3452, 0.6161, 0.0949], ["O", "2i", 0.4134, 0.8466, 0.5611], ["O", "2i", 0.4116, 0.9849, 0.3641], ["O", "2i", 0.4523, 0.715, 0.7826], ["O", "2i", 0.463, 0.849, 0.0632], ["O", "2i", 0.5013, 0.3396, 0.6387]], "relaxed_in": "r²SCAN+U (U = 1 eV on uranium)", "starting_structure": "a measured one from the Crystallography Open Database"}, "values": {"refractive_index_at_long_wavelengths": 1.58, "electronic_permittivity": 2.51, "refractive_index_at_589_nm": 1.6, "refractive_index_at_589_nm_by_polarisation": {"at 37° from a": 1.59, "nearly perpendicular to the ab plane": 1.6, "at 30° from b": 1.63}, "birefringence_at_long_wavelengths": 0.032, "birefringence_at_589_nm": 0.041, "abbe_number": 37, "onset_of_direct_absorption_at_1_per_μm_eV": 4.1, "onset_above_band_gap_eV": 0.35, "onset_of_direct_absorption_at_10_per_μm_eV": 4.17, "direct_absorption_at_589_nm_per_μm": 0, "efficiency_of_an_ideal_solar_cell_0.5_μm_thick_by_direct_absorption_percent": 0.1}, "ground_state": {"method": "r²SCAN+U", "program": "dft", "energy_above_hull_meV_per_atom": 33, "magnetic_order": "none"}, "notes_on_the_results": {"notes": ["Every transition is moved up by 1.45 eV, which makes the least direct gap 3.75 eV, as in HSE06. That is also its band gap.", "The transition across r²SCAN+U's least direct gap, at the zone-boundary point k = (0, 0.5, 0.5), is forbidden or nearly so: its Kane energy 2|p|²/m is under 0.01 eV. No transition at that point up to 3.0 eV higher has a mean Kane energy of 1 eV.", "Direct absorption that is under 1 per μm, but can still matter in a thick piece, begins at the least direct gap of 3.75 eV.", "Some polarisation reaches 1 per μm at 3.93 eV, and at 5.87 eV all of them do, a spread of 1.94 eV. The first polarisation lies at 15° from c and the last at 36° from a, 89° apart. In between, the strongest absorption falls back to 0.43 per μm, at 4.06 eV.", "Up to 11 eV, the mean ε₂, smoothed by 0.1 eV, has 6 peaks, of which the lowest in energy and the most prominent are 0.76 at 4.3 eV, 0.87 at 6.3 eV, 0.88 at 7.0 eV and 1.7 at 9.8 eV.", "With an empty 5f shell, the real absorption can begin far under HSE06's gap. UO₃'s begins about 1 eV under it (Wei et al., Chem. Sci. 16, 6744, 2025), and uranyl salts absorb from 2.5 eV (Skrodzki et al., Sci. Rep. 8, 11629, 2018), though our HSE06 gives UO₂F₂ a gap of 5.0 eV. If p, d or f levels of uranium form a band edge, spin–orbit coupling mixes them, which can brighten a weak or forbidden transition, though not one that parity forbids, and can shrink the spread between polarisations. r²SCAN+U misplaces the f levels of uranium, so the transitions from or to them are unreliable.", "Spin–orbit coupling, which is left out, narrows the least direct gap by 0.20 eV, and may move the onsets by as much.", "A uranyl group also absorbs light from about 2.5 eV (Skrodzki et al., 2018, Sci. Rep. 8, 11629), by an excitation within the group, which a band gap leaves out."]}, "run_times": {"this_property": ["HSE06 single point with band energies (50 atoms, 16 k-points, bands at 5 k-points): 5.3 min on 32 vCPUs (Intel Xeon).", "r²SCAN+U single point with independent-particle optics, 2 runs (50 atoms, 72 k-points): 92 s (1 k-point for the optics, 93 empty bands) and 19 min (165 empty bands, k·p interpolation between the k-points) on 16 vCPUs.", "Together these used 8.4 vCPU-hours."]}}